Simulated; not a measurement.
{"formula": "LiSr3Cd", "space_group": "Cmcm", "property": "electric field gradients and quadrupole couplings", "method": {"name": "r²SCAN", "program": "dft", "known_error": "In our tests on 74 crystals, 83 quadrupole couplings of various elements lay typically 10% from the measured ones, and within 25% four times in five, though small ones can be far off."}, "notes": ["The gradients are for atoms at rest. Vzz is the tensor's principal value of largest size. A coupling is the size of eQVzz/h, for the isotope's tabulated quadrupole moment Q (Stone, IAEA, INDC(NDS)-0833, 2021). A site's number counts its element's sites in the structure's order."], "caution": "Some of these results are doubtful; see the notes after them.", "values": {"sites": {"Li": {"Vzz_1e21_V_per_m2": 0.01}, "Sr1": {"Vzz_1e21_V_per_m2": -1.01, "asymmetry": 0.97, "isotope": "87Sr", "quadrupole_coupling_size_MHz": 7.47, "highest_NQR_line_MHz": 1.14}, "Sr2": {"Vzz_1e21_V_per_m2": 0.4, "asymmetry": 0.0, "isotope": "87Sr", "quadrupole_coupling_size_MHz": 2.98, "highest_NQR_line_MHz": 0.496}, "Sr3": {"Vzz_1e21_V_per_m2": 1.26, "asymmetry": 0.1, "isotope": "87Sr", "quadrupole_coupling_size_MHz": 9.28, "highest_NQR_line_MHz": 1.55}, "Cd": {"Vzz_1e21_V_per_m2": 1.3, "asymmetry": 0.13}}}, "structure": {"cell": {"a": 5.848, "b": 22.8, "c": 5.852}, "sites": [["Li", "4c", 0, 0.1606, 0.25], ["Sr", "4c", 0, 0.5719, 0.25], ["Sr", "4c", 0, 0.7498, 0.25], ["Sr", "4c", 0, 0.9282, 0.25], ["Cd", "4c", 0, 0.34, 0.25]], "relaxed_in": "r²SCAN", "starting_structure": "a calculated one from the Alexandria database"}, "ground_state": {"method": "r²SCAN", "program": "dft", "energy_above_hull_meV_per_atom": 15, "magnetic_order": "none"}, "notes_on_the_results": {"notes": ["At Sr1, Sr2, Sr3 and Cd, a coarser mesh of k-points may change the gradient by up to a quarter, or by 0.04 × 10²¹ V/m² where it is small.", "At Li the asymmetry comes out as 0.06, with Vzz along b, and 7Li's coupling and highest NQR line as 0.0088 and 0.0044 MHz. Only Vzz is given as a value, and it shows only that the gradient is near zero, since in a metal so small a one may be mostly the k-mesh's noise.", "Where the asymmetry is near 1, Vzz's sign and axis say little."]}, "run_times": {"this_property": ["r²SCAN single point with electric field gradients, 2 runs (10 atoms): 16 s (540 k-points) and 31 s (1,050 k-points) on 16 vCPUs (Intel Xeon)."]}}